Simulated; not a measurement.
{"step": "Ir(EtCp)* → Ir(cyclo[C(CH2CH2)CHCHCHCH])* + H*", "abbreviations": {"EtCp": "ethylcyclopentadienyl, C7H9"}, "face": "Ir(100)", "about": "Part of a network of reactions for the thermal atomic layer deposition of Ir on itself. The slab was cut from the crystal at rev-vdW-DF2's lattice (a = 3.859 Å), and is 7.7 Å thick, with its lowest 60% of atoms held. In rev-vdW-DF2 its surface energy is 22% above that of the lowest face that was tried, (111). In rev-vdW-DF2's tests of this slab with Cl, CO and an adatom, a finer k-mesh than the energies' moved an energy of adsorption by up to 0.009 eV (0.5%), a wider cell (where the site was the same) by 0.02 eV (0.9%), and more held layers by 0.06 eV (3.3%), where the percentages are of those energies' mean size. This face is as it was cut. A real clean Ir(100) takes on a denser, nearly hexagonal top layer, which many adsorbates undo, and which wasn't calculated.", "method": "Plane-wave PAW DFT in our DFT code. rev-vdW-DF2 made the structures and vibrations, from starts that learned potentials proposed, and r²SCAN+rVV10, optB88-vdW and RPBE are single points on those structures. optB88-vdW is close kin to rev-vdW-DF2, so their agreement shows little, and RPBE has no dispersion, so it binds large fragments too weakly. A star marks what is adsorbed. Each fragment is alone in its cell on a clean face, where a film that grows is crowded and rough. Energies are electronic, with no zero-point energy unless they say so. The slab is Ir80, with its lowest 48 atoms held, in a cell of 1.19 nm² by 25 Å, with a dipole correction. Its k-mesh is 2×2 shifted for structures and 3×3 shifted for energies, which are extrapolated from a Gaussian smearing of 0.2 eV. Each energy had a search for lower electronic states. rev-vdW-DF2's also tested for a magnet, and the other methods have spin only where it found one. Wavenumbers are with the slab held still, so by the reduced mass the stretch of a bond to one of its atoms is too low, by up to about half where that atom is much the lighter. Reactants and products are each at their lowest found, and apart, from runs that aren't among those timed here. Atoms count as bonded within 1.22 times the sum of their covalent radii plus 0.1 Å, and hollows of different stacking aren't told apart.", "search": "The learned potential PET-MAD began 18 scans and 40 guesses with the bonds half made, and refined the lowest, which it also tried at 24 other places. Another learned potential climbed from 32 copies of the lowest tops. DFT tried 2 of the lowest paths, and a lower one may exist. Moves between sites and conformers are taken to be faster than the step. One calculator jumped between all these structures, which is the likely cause of any warning on its trajectory's energy.", "known_errors": ["Against 15 barriers of small molecules on Ru, Rh, Ir and NiAl, derived from measurements (three are those of functionals that match molecular beams, one of them RPBE), the mean absolute error was 0.41 eV (46% of the mean size) in rev-vdW-DF2, 0.50 (55%) in r²SCAN+rVV10, 0.35 (39%) in optB88-vdW and 0.16 (18%) in RPBE. On average rev-vdW-DF2 put the 7 from the gas 0.56 eV (77%) too low, the 5 splittings on the surface 0.29 eV (31%) too low and the 3 recombinations 0.28 eV (22%) too high. In rev-vdW-DF2, 29 differences between them of over 0.2 eV (0.87 on average) were 58% off, and 86% had the right sign. So rev-vdW-DF2 missed our pass mark (0.2 eV and 25%, with differences under 50% off and 85% right in sign). RPBE met it. Trends between faces are barely tested. No measured case had a halogen, a precursor or a large ligand, or was on Mo or a silicide.", "In all 26 whole reactions that were checked against tabulated enthalpies (of metal halides, carbonyls and RuO₄), all four methods put the way from the gaseous precursor to the film too far uphill, by a mean 1.6 to 1.9 eV a molecule (47% to 57% of the mean size). Their spread doesn't show this error, and how it's shared among the steps is unknown.", "A random 162 steps were searched again on PET-MAD alone, about three times as hard and from another seed. In rev-vdW-DF2 its top was over 0.1 eV lower (about 14% of a typical barrier) in 24, and that much higher in 11. Only 10 of the lower ones were converged saddles that lead to the products, and those were at most 0.5 eV lower.", "As a test of the program alone, VASP made r²SCAN+rVV10 single points on the same structures for 1099 steps of smaller fragments without spin. Its barriers differed from our DFT code's by a mean 0.004 eV (0.6% of their mean size), and by at most 0.03."], "outcome": "The top is a saddle that was converged on DFT's forces, with a negative curvature along its mode. DFT relaxations from its two sides gave the structures before and after it. Those could stop at 0.05 eV/Å, so either may be a shelf and no true minimum.", "top_above_the_reactants_eV": {"rev-vdW-DF2": 0.62, "r²SCAN+rVV10": 0.55, "optB88-vdW": 0.74, "RPBE": 0.97, "range": "0.42 eV, 58% of their mean size (0.19 eV without RPBE)"}, "reaction_energy_eV": {"rev-vdW-DF2": -0.51, "r²SCAN+rVV10": -0.65, "optB88-vdW": -0.36, "RPBE": 0.32, "range": "0.97 eV, 211% of their mean size (0.29 eV without RPBE)", "signs": "differ, but only by RPBE's"}, "rates": {"about": "By transition-state theory, at kT/h over the highest in free energy of the top and the two sides, with no tunnelling, diffusion or count of equivalent paths. Where two fragments meet, a constant is per site, and is to be multiplied by both coverages. The adsorbate's atoms vibrate harmonically on a rigid slab, with imaginary modes and those under 50 cm⁻¹ raised to that, which understates the entropy of what is loosely bound.", "°C": [200, 300, 400], "forward": {"rev-vdW-DF2_zero_point_change_to_the_top_eV": -0.17, "rev-vdW-DF2_prefactor_over_the_top_at_300_°C_per_s": "6.3e+11", "log10_rate_constant_per_s": {"rev-vdW-DF2": [6.9, 7.8, 8.4], "r²SCAN+rVV10": [7.6, 8.4, 8.9], "optB88-vdW": [5.7, 6.8, 7.5], "RPBE": [3.2, 4.7, 5.8], "range": [4.4, 3.7, 3.1], "range_without_RPBE": [1.9, 1.6, 1.4]}}, "backward": {"rev-vdW-DF2_zero_point_change_to_the_top_eV": 0.03, "rev-vdW-DF2_prefactor_over_the_top_at_300_°C_per_s": "4.0e+13", "log10_rate_constant_per_s": {"rev-vdW-DF2": [1.1, 3.4, 4.9], "r²SCAN+rVV10": [0.3, 2.7, 4.4], "optB88-vdW": [1.5, 3.7, 5.2], "RPBE": [6.3, 7.6, 8.6], "range": [6.0, 4.9, 4.2], "range_without_RPBE": [1.2, 1.0, 0.8]}}}, "in_rev-vdW-DF2": {"apart": {"Ir(EtCp)*": "Ir to 4 Ir", "Ir(cyclo[C(CH2CH2)CHCHCHCH])*": "Ir to 4 Ir; C to 1 Ir (×5)", "H*": "H to 2 Ir"}, "along_the_path": {"before": {"eV_against_the_top_on_the_structures_mesh": -0.61, "parting_C2–H3_Å": 1.1, "bonded": "Ir to 4 Ir"}, "top": {"eV_against_the_top_on_the_structures_mesh": 0.0, "parting_C2–H3_Å": 1.5, "bonded": "Ir to 4 Ir; C to 1 Ir; H to 2 Ir"}, "after": {"eV_against_the_top_on_the_structures_mesh": -0.25, "parting_C2–H3_Å": 2.27, "bonded": "Ir to 4 Ir; C to 1 Ir; H to 2 Ir"}}, "at_the_top": {"bonds_to_the_slab_Å": {"Ir1–Ir(s)": [2.59, 2.59, 2.64, 2.65], "C2–Ir(s)": [2.34], "H3–Ir(s)": [1.74, 1.96]}, "own_bonds_Å": {"C2–C6": 1.53, "Ir1–C9": 2.21, "C6–C9": 1.5, "Ir1–C10": 2.21, "C9–C10": 1.45, "Ir1–C12": 2.25, "C10–C12": 1.44, "Ir1–C14": 2.25, "C12–C14": 1.43, "Ir1–C16": 2.22, "C9–C16": 1.45, "C14–C16": 1.44}, "bader_charge_e": 0.24, "bader_charges_e": {"Ir1": 0.22, "C2": -0.13, "C6": 0.06, "C9": -0.07, "C10": -0.09, "C12": -0.08, "C14": -0.08, "C16": -0.09}, "work_function_eV": {"clean": 5.81, "with_it": 4.38}, "d_band_centre_of_the_bonded_atoms_when_clean_eV": -2.02, "largest_move_of_a_slab_atom_Å": 0.12, "wavenumbers_cm-1": "740i 61 82 85 98 128 144 208 248 309 322 348 368 423 520 549 565 601 783 801 806 816 848 869 880 893 983 1013 1034 1043 1057 1099 1182 1201 1223 1288 1328 1357 1373 1388 1393 1433 1567 2874 2901 2970 3020 3135 3137 3148 3159", "structure_Å": "Ir1 0.00 0.00 1.80; C2 3.70 -1.30 2.43; H3 2.74 -1.40 1.29; H4 4.79 -1.22 2.52; H5 3.40 -2.28 2.82; C6 3.04 -0.12 3.16; H7 3.32 0.82 2.65; H8 3.51 -0.08 4.16; C9 1.55 -0.13 3.36; C10 0.76 1.06 3.59; H11 1.13 2.08 3.53; C12 -0.60 0.67 3.86; H13 -1.43 1.34 4.04; C14 -0.66 -0.76 3.81; H15 -1.55 -1.37 3.94; C16 0.66 -1.25 3.51; H17 0.92 -2.30 3.38; Ir(s) -1.44 1.36 0.07; Ir(s) -1.45 -1.36 0.05; Ir(s) 1.29 1.39 0.03; Ir(s) 1.25 -1.40 0.01; Ir(s) 4.02 -1.36 0.12"}}, "doubts": ["Some of these results are doubtful; see the notes after them."], "notes_on_the_results": {"doubts": ["Ir(cyclo[C(CH2CH2)CHCHCHCH])* has a ring that lies on the slab, and holds its Ir by only one carbon, so it's well on the way to splitting."]}, "run_times": ["a search for a fragment's poses with the learned potential PET-MAD (97 atoms): 879 s on 16 vCPUs (AMD EPYC).", "a search for a step's saddles with the learned potential PET-MAD (97 atoms): 596 s on 16 vCPUs (AMD EPYC).", "rev-vdW-DF2 search for a saddle and its ends in our DFT code, with the learned potential PET-MAD choosing the steps (97 atoms): 966 s on 16 vCPUs (AMD EPYC).", "rev-vdW-DF2 relaxation of a slab in our DFT code (80 atoms): 58 s on 16 vCPUs (Intel Xeon).", "rev-vdW-DF2 single point on a slab in our DFT code, with a search for lower electronic states, 3 runs (80 to 97 atoms): 29 to 888 s each on 16 vCPUs (AMD EPYC, Intel Xeon).", "r²SCAN+rVV10 single point on a slab in our DFT code, with a search for lower electronic states, 2 runs (80 to 97 atoms): 193 to 404 s each on 16 vCPUs (AMD EPYC, Intel Xeon).", "optB88-vdW single point on a slab in our DFT code, with a search for lower electronic states, 2 runs (80 to 97 atoms): 49 to 70 s each on 16 vCPUs (AMD EPYC).", "RPBE single point on a slab in our DFT code, with a search for lower electronic states, 2 runs (80 to 97 atoms): 56 to 122 s each on 16 vCPUs (AMD EPYC, Intel Xeon).", "searches for saddles and their ends with a learned potential, and not DFT (97 atoms): 18 s on one shared H100.", "rev-vdW-DF2 force constants of an adsorbate by finite differences in our DFT code, 3 runs (97 atoms): 711 to 1,157 s each on 16 vCPUs (AMD EPYC, Intel Xeon)."]}